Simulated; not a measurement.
{"material": "amorphous SiO₂/largely crystalline HfO₂ with an oxide layer of 75% Sn and 25% Ga", "family": "dipole layers between amorphous silica and largely crystalline hafnia", "design": {"dopant": "Sn", "codopant": "Ga", "share": 25}, "added_cations_1e14_per_cm2": {"Ga": 1.81, "Sn": 5.44}, "method": "Learned potentials made this structure. NEP89 quenched the two films, and PET-MAD relaxed them, and then, with every mass set to 25 u, melted the middle of the stack at 5000 K, held it at 3200 K for 4.5 ps, cooled it to 1400 K in 9 ps and then to 100 K, and relaxed it. r²SCAN at 500 eV (PAW, Γ point, dipole correction) then relaxed it for up to 12 steps, towards 0.12 eV/Å. Atoms tagged 0 stayed where the potentials put them, and those tagged 2 moved as one body. The undoped stacks' and crystalline oxides' values were calculated beforehand in the DFT code, with the same PAW files. A threshold shift is the vacuum step of a blank, which is the same stack with a layer of HfO₂, less this stack's.", "check_against_measurements": "This method missed its check: for six elements, differences between mean shifts were 0.32 V off, where 0.25 was allowed and predicting no change gives 0.44. That supports a large change's direction, and not its size. The other quantities are unchecked. No measured shift was compared for Ga. No measured shift was compared for Sn.", "limits": "There is no silicon channel, gate metal or fixed charge, and the layer was put at the interface by hand. The potentials have no explicit long-range electrostatics. PET-MAD's energies favour large dipoles more than r²SCAN's do, so it probably exaggerates differences between layers. The slab's free faces can set its gap. The melt's height is fixed by an assumed volume for each oxide, which the added thickness mostly repeats.", "note": "This is one small glass. Its step scatters from glass to glass by 0.6 to 1.2 V, depending on the layer, so only the mean of many is a prediction. A state's shares are as the DFT code divides it among the atoms, and another division would give other shares.", "zero_of_the_shifts": "The blank only adds HfO₂ to HfO₂, which should shift nothing, yet its vacuum step lies 0.26 ± 0.05 V from that of the stack with no layer, for an unknown cause. So the zero of these shifts is unsure by about that much, and those from the blank were mostly more negative than the measured ones.", "threshold_shift_of_all_cells_V": {"mean": 0.114, "standard_error": 0.069, "cells": 120, "mean_from_the_stack_with_no_layer": 0.375}, "r2SCAN": {"vacuum_step_hafnia_less_silica_eV": -3.088, "slab_gap_eV": 2.542, "highest_filled_state_shares": {"O": 0.96, "Si": 0.03, "Hf": 0.0, "Ga": 0.0, "Sn": 0.01}, "lowest_empty_state_shares": {"O": 0.59, "Si": 0.01, "Hf": 0.06, "Ga": 0.04, "Sn": 0.3}, "threshold_shift_V": 1.16, "largest_force_left_eV_per_angstrom": 1.409, "dopants": {"Ga": {"effective_coordination_number": 4.1, "oxygen_bond_angstrom": 1.882, "share_of_its_oxygens_on_Si": 0.25, "share_of_its_oxygens_on_Hf": 0.75}, "Sn": {"effective_coordination_number": 4.97, "oxygen_bond_angstrom": 2.018, "share_of_its_oxygens_on_Si": 0.32, "share_of_its_oxygens_on_Hf": 0.64}}, "Si_O_Si_bridges": 42, "oxygens_on_one_Si": 12, "O_O_bonds": 0}, "structure_from_the_learned_potentials": {"cell_angstrom": [10.5, 10.5, 29.0], "elements": "O O O O Si O O Si Si Si O O Si O O O O Si Si O O O O O Si Si O Si O O O O O Si Si Si O Si Si Si Si O O O O O O Si O O O O O O O O O O Si Si Si O O Si O O Si O O O Si O O O O O Hf O O Hf O O O O Hf O O O O O O O Hf O Hf O Hf O O Hf O O Hf Hf Hf Hf O Hf Hf O O Hf O O Hf O O O O O O Hf Hf O Hf O O O O O Hf Hf Hf O O Hf O Hf O O Hf O O O O O Ga O Sn Sn O Sn Sn O O O Sn Ga O O O O O O O Sn O", "tags": "10110100000110001001000101100101011111111000110110010101111011101001000121111222212212211111221112221112111221121212212121112112121222221221122211111111111111111111111", "positions_angstrom": [[9.626, 7.009, 9.776], [8.428, 9.501, 7.431], [1.207, 2.39, 9.619], [0.569, 6.414, 13.173], [6.46, 1.243, 5.954], [7.356, 6.525, 11.151], [7.334, 5.438, 5.671], [0.918, 10.482, 6.468], [5.293, 10.36, 8.199], [8.407, 6.592, 6.13], [3.147, 2.494, 6.037], [9.205, 7.274, 16.076], [8.442, 7.623, 10.716], [2.041, 4.934, 6.007], [6.105, 4.55, 7.921], [6.341, 0.931, 7.547], [5.413, 10.472, 9.762], [0.314, 2.493, 8.281], [7.405, 8.448, 8.126], [2.781, 10.227, 9.881], [0.814, 1.424, 7.191], [8.409, 8.034, 5.299], [5.873, 8.886, 7.738], [4.575, 5.212, 10.185], [0.693, 5.272, 6.875], [3.112, 0.242, 11.425], [4.461, 1.176, 11.632], [3.574, 0.929, 6.082], [9.287, 2.164, 8.674], [5.144, 2.685, 9.612], [3.861, 0.274, 7.558], [3.107, 9.474, 12.399], [2.281, 0.068, 5.57], [1.415, 9.515, 9.28], [1.272, 5.259, 12.244], [0.346, 3.068, 14.061], [5.482, 4.761, 12.57], [0.683, 6.665, 9.585], [8.548, 2.415, 10.206], [8.197, 3.324, 14.842], [3.833, 8.339, 13.309], [7.872, 6.982, 7.622], [10.147, 10.115, 5.52], [5.003, 0.852, 5.284], [9.051, 8.255, 12.089], [1.524, 8.017, 9.855], [0.218, 3.897, 7.54], [5.61, 1.41, 10.484], [1.809, 1.159, 11.822], [9.927, 5.966, 6.104], [1.153, 6.205, 8.103], [1.017, 5.527, 10.673], [7.592, 0.254, 5.294], [7.994, 6.177, 14.005], [3.555, 4.084, 8.048], [9.692, 1.877, 11.236], [2.856, 4.971, 12.341], [7.234, 4.182, 15.852], [0.618, 1.335, 10.74], [6.264, 4.364, 6.289], [4.294, 5.541, 11.804], [0.269, 10.409, 10.008], [7.214, 1.543, 10.639], [4.898, 4.13, 8.961], [10.257, 1.581, 13.782], [6.743, 2.852, 5.839], [3.355, 4.049, 6.422], [0.494, 3.9, 12.702], [0.94, 9.397, 7.672], [4.732, 4.597, 5.734], [8.635, 9.6, 5.821], [7.625, 8.611, 9.722], [4.773, 9.359, 21.9], [5.215, 9.016, 13.834], [8.651, 0.655, 20.056], [8.538, 5.68, 17.959], [7.262, 5.829, 19.603], [7.542, 0.613, 23.66], [2.244, 9.357, 21.694], [1.002, 2.359, 23.282], [7.541, 7.615, 23.672], [5.956, 7.532, 16.222], [7.541, 4.108, 23.666], [5.098, 4.113, 23.709], [1.924, 1.824, 16.381], [5.098, 7.607, 23.711], [4.777, 2.361, 21.895], [8.651, 7.556, 19.899], [3.617, 9.275, 18.061], [8.614, 4.172, 20.093], [6.123, 9.402, 17.91], [7.742, 1.818, 15.385], [6.246, 2.36, 23.289], [10.02, 9.359, 21.903], [4.674, 4.191, 18.153], [3.466, 5.915, 18.078], [4.775, 0.506, 18.365], [5.099, 0.612, 23.711], [7.492, 5.868, 21.711], [6.245, 9.359, 23.292], [6.092, 4.118, 19.79], [3.434, 7.591, 20.005], [7.215, 2.401, 19.651], [0.996, 5.86, 23.285], [2.075, 2.378, 19.62], [2.125, 9.218, 19.456], [5.925, 2.314, 18.044], [3.658, 7.609, 22.18], [6.241, 5.86, 23.292], [0.774, 2.652, 17.972], [0.98, 0.469, 19.381], [8.905, 7.611, 22.194], [0.892, 4.112, 19.984], [7.491, 9.361, 21.707], [4.816, 7.549, 18.226], [4.775, 5.862, 21.892], [10.354, 4.113, 23.713], [3.276, 2.073, 17.953], [2.295, 7.613, 23.658], [7.923, 9.472, 14.807], [10.021, 5.863, 21.899], [2.019, 5.876, 19.558], [7.405, 9.328, 19.556], [3.424, 0.586, 20.029], [3.661, 4.111, 22.177], [0.878, 7.643, 19.687], [0.11, 9.167, 14.568], [2.248, 2.362, 21.694], [6.164, 0.565, 19.838], [2.295, 4.106, 23.651], [9.994, 7.546, 18.016], [3.663, 0.61, 22.177], [8.909, 4.112, 22.192], [10.354, 0.611, 23.712], [10.024, 2.363, 21.899], [1.0, 9.357, 23.284], [3.399, 4.011, 19.897], [8.912, 0.611, 22.189], [2.294, 0.608, 23.648], [6.125, 7.601, 19.731], [9.58, 7.513, 13.835], [2.245, 5.866, 21.698], [10.352, 7.608, 23.716], [7.497, 2.365, 21.705], [1.721, 3.048, 14.9], [9.742, 3.739, 15.119], [5.973, 2.398, 16.117], [10.452, 0.846, 16.461], [9.948, 4.156, 18.511], [9.373, 0.268, 14.89], [2.874, 7.977, 14.585], [6.07, 9.423, 15.518], [7.394, 4.882, 12.152], [8.157, 3.95, 10.515], [4.21, 7.11, 12.282], [0.601, 5.742, 18.015], [9.81, 0.782, 18.348], [1.731, 9.013, 15.574], [7.856, 3.362, 13.293], [5.277, 0.638, 16.17], [5.997, 5.761, 17.903], [8.934, 9.453, 18.129], [4.615, 3.607, 16.255], [2.483, 0.155, 15.714], [1.09, 8.621, 17.337], [7.479, 6.173, 16.046], [8.692, 2.496, 18.181]]}, "structure_after_r2SCAN": {"cell_angstrom": [10.5, 10.5, 29.0], "elements": "O O O O Si O O Si Si Si O O Si O O O O Si Si O O O O O Si Si O Si O O O O O Si Si Si O Si Si Si Si O O O O O O Si O O O O O O O O O O Si Si Si O O Si O O Si O O O Si O O O O O Hf O O Hf O O O O Hf O O O O O O O Hf O Hf O Hf O O Hf O O Hf Hf Hf Hf O Hf Hf O O Hf O O Hf O O O O O O Hf Hf O Hf O O O O O Hf Hf Hf O O Hf O Hf O O Hf O O O O O Ga O Sn Sn O Sn Sn O O O Sn Ga O O O O O O O Sn O", "tags": "10110100000110001001000101100101011111111000110110010101111011101001000121111222212212211111221112221112111221121212212121112112121222221221122211111111111111111111111", "positions_angstrom": [[9.645, 6.762, 9.787], [8.428, 9.501, 7.431], [1.234, 2.376, 9.604], [0.903, 6.181, 13.117], [6.46, 1.243, 5.954], [7.402, 6.503, 11.242], [7.334, 5.438, 5.671], [0.918, 10.482, 6.468], [5.293, 10.36, 8.199], [8.407, 6.592, 6.13], [3.147, 2.494, 6.037], [9.807, 6.791, 15.96], [8.524, 7.511, 10.695], [2.041, 4.934, 6.007], [6.105, 4.55, 7.921], [6.341, 0.931, 7.547], [5.465, 10.476, 9.761], [0.314, 2.493, 8.281], [7.405, 8.448, 8.126], [2.841, 10.117, 9.855], [0.814, 1.424, 7.191], [8.409, 8.034, 5.299], [5.873, 8.886, 7.738], [4.713, 5.214, 10.158], [0.693, 5.272, 6.875], [3.212, 0.174, 11.366], [4.526, 1.146, 11.637], [3.574, 0.929, 6.082], [9.287, 2.164, 8.674], [5.129, 2.681, 9.616], [3.861, 0.274, 7.558], [3.302, 9.426, 12.378], [2.281, 0.068, 5.57], [1.434, 9.462, 9.263], [1.549, 5.055, 12.138], [0.845, 2.74, 13.871], [5.704, 4.676, 12.552], [0.729, 6.581, 9.598], [8.607, 2.394, 10.2], [8.713, 2.945, 14.594], [4.166, 8.275, 13.114], [7.872, 6.982, 7.622], [10.147, 10.115, 5.52], [5.003, 0.852, 5.284], [9.309, 8.065, 12.027], [1.47, 7.982, 9.891], [0.218, 3.897, 7.54], [5.648, 1.423, 10.47], [1.913, 1.083, 11.749], [9.927, 5.966, 6.104], [1.153, 6.205, 8.103], [1.236, 5.428, 10.606], [7.592, 0.254, 5.294], [8.385, 5.915, 13.909], [3.555, 4.084, 8.048], [9.743, 1.812, 11.214], [3.128, 4.81, 12.296], [7.757, 3.68, 15.698], [0.677, 1.296, 10.71], [6.264, 4.364, 6.289], [4.522, 5.448, 11.764], [0.318, 10.377, 9.997], [7.24, 1.587, 10.652], [4.898, 4.13, 8.961], [10.665, 1.3, 13.584], [6.743, 2.852, 5.839], [3.355, 4.049, 6.422], [0.83, 3.653, 12.549], [0.94, 9.397, 7.672], [4.732, 4.597, 5.734], [8.635, 9.6, 5.821], [7.722, 8.542, 9.726], [5.688, 8.702, 21.658], [5.647, 8.917, 13.412], [9.552, -0.013, 19.823], [9.417, 4.986, 17.713], [8.187, 5.184, 19.37], [8.457, -0.044, 23.418], [3.159, 8.7, 21.452], [1.917, 1.703, 23.04], [8.457, 6.958, 23.429], [6.526, 7.016, 15.949], [8.457, 3.451, 23.424], [6.014, 3.456, 23.466], [3.225, 1.866, 15.988], [6.014, 6.95, 23.469], [5.692, 1.705, 21.653], [9.561, 6.876, 19.65], [4.412, 8.657, 17.798], [9.534, 3.528, 19.847], [6.881, 8.695, 17.888], [8.332, 1.364, 15.014], [7.162, 1.703, 23.046], [10.936, 8.702, 21.661], [5.55, 3.523, 18.042], [4.345, 5.208, 17.866], [5.642, -0.144, 18.173], [6.015, -0.045, 23.469], [8.408, 5.211, 21.468], [7.161, 8.702, 23.05], [6.989, 3.479, 19.519], [4.308, 6.966, 19.754], [8.17, 1.761, 19.384], [1.912, 5.203, 23.042], [2.926, 1.78, 19.366], [2.967, 8.64, 19.198], [6.862, 1.717, 17.742], [4.574, 6.953, 21.937], [7.156, 5.204, 23.05], [1.916, 2.27, 17.537], [1.837, -0.046, 19.148], [9.821, 6.954, 21.951], [1.757, 3.471, 19.713], [8.407, 8.704, 21.464], [5.66, 6.959, 18.082], [5.691, 5.205, 21.65], [11.269, 3.457, 23.471], [4.31, 1.56, 17.927], [3.21, 6.956, 23.416], [8.532, 8.973, 14.579], [10.937, 5.206, 21.656], [2.893, 5.263, 19.315], [8.229, 8.673, 19.379], [4.3, -0.13, 19.801], [4.577, 3.454, 21.934], [1.772, 7.027, 19.45], [0.693, 8.861, 14.403], [3.164, 1.705, 21.452], [7.064, 0.001, 19.606], [3.21, 3.45, 23.409], [10.796, 6.932, 17.817], [4.579, -0.047, 21.935], [9.825, 3.455, 21.949], [11.27, -0.046, 23.469], [10.94, 1.707, 21.657], [1.916, 8.7, 23.042], [4.31, 3.432, 19.731], [9.827, -0.046, 21.946], [3.21, -0.049, 23.406], [7.016, 6.893, 19.591], [9.954, 7.32, 13.728], [3.161, 5.209, 21.456], [11.268, 6.951, 23.473], [8.412, 1.709, 21.463], [2.269, 2.75, 14.595], [10.24, 3.382, 14.958], [6.668, 1.692, 15.867], [11.002, 0.322, 16.221], [10.866, 3.52, 18.17], [9.9, -0.076, 14.676], [3.491, 7.906, 14.548], [6.649, 8.774, 15.058], [7.622, 4.81, 12.158], [8.298, 3.954, 10.473], [4.393, 7.026, 12.124], [1.469, 5.179, 17.774], [10.667, 0.004, 18.079], [2.282, 8.931, 15.47], [8.208, 3.183, 13.122], [6.094, -0.088, 16.029], [6.886, 5.226, 17.648], [9.664, 8.769, 17.937], [5.16, 2.769, 15.949], [3.21, 0.002, 15.721], [1.753, 8.293, 17.216], [8.123, 5.638, 15.938], [9.697, 1.835, 18.006]]}, "run_times": ["melt and quench of 2 cells with the learned potential PET-MAD, 64 runs (167 atoms): 2,105 to 6,058 s each on 4 vCPUs (AMD EPYC, Intel Xeon).", "r²SCAN relaxation, 128 runs (167 atoms): 113 to 1,350 s each on 16 vCPUs (AMD EPYC, Intel Xeon).", "HSE06 single point, 4 runs (167 atoms): 551 to 1,048 s each on 16 vCPUs (Intel Xeon)."]}